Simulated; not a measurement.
{"series": "Responses to fields and strains: Hf0.5Zr0.5O2 with n La on cation sites and n Ta on cation sites, in a cell of 32 formula units, stress-free", "what_changes": "the number n", "about": "These values are gathered from the members' own records, and the series may have further members that aren't given here. A pair of members is compared in the methods that have both. The methods disagree on it if two put it in opposite orders, each by more than any stated margin, and it's otherwise too close to tell if one is within that margin. Signs are counted likewise. A percentage is null where the mean size is within the margin. Agreement between methods doesn't show that they're right.", "quantities": [{"quantity": "the polar phase's mean static permittivity", "methods_and_checks": ["DFT, for one domain at 0 K, from structures that the learned potential PET-MAD proposed. Each functional has its own relaxations. Against measurements, the static permittivity of stress-free cells in r²SCAN+rVV10 had errors of −31 to +145% (8 values) in HfO2 and its alloys and −11 to +27% (6 values) in ZrO2 and its alloys."], "members": [{"member": "n = 0 (Hf16Zr16O64)", "r²SCAN+rVV10": 22.9, "r²SCAN": 23.6, "PBEsol": 24.2, "LDA": 22.7, "HSE06": 22.7}, {"member": "n = 1 (Hf15Zr15LaTaO64)", "r²SCAN+rVV10": 23.8, "r²SCAN": 24.7, "PBEsol": 25.2, "LDA": 23.6, "HSE06": 23.7}, {"member": "n = 2 (Hf14Zr14La2Ta2O64)", "r²SCAN+rVV10": 24.8, "r²SCAN": 25.8, "PBEsol": 26.2, "LDA": 24.5, "HSE06": 24.8}, {"member": "n = 4 (Hf12Zr12La4Ta4O64)", "note": "In r²SCAN+rVV10 and PBEsol the polar cell lies 36 to 37% of the way from the pure phase to the tetragonal phase, so its piezoelectric constants can be far from an undistorted one's.", "r²SCAN+rVV10": 38.3, "PBEsol": 42.1, "LDA": 30.5}], "agreement": {"margin": 0.3, "all methods": {"on_each_member's_sign": {"agree": 4, "disagree": 0}, "on_each_pair's_order": {"agree": 6, "disagree": 0}}, "PBEsol against r²SCAN+rVV10": {"on_each_member's_sign": {"agree": 4, "disagree": 0}, "on_each_pair's_order": {"agree": 6, "disagree": 0}, "mean_difference": 1.98, "mean_absolute_difference_as_percent_of_the_mean_size": 7.2, "mean_absolute_difference_in_changes_between_members_as_percent_of_their_mean_size": 15.9}, "LDA against r²SCAN+rVV10": {"on_each_member's_sign": {"agree": 4, "disagree": 0}, "on_each_pair's_order": {"agree": 6, "disagree": 0}, "mean_difference": -2.12, "mean_absolute_difference_as_percent_of_the_mean_size": 7.7, "mean_absolute_difference_in_changes_between_members_as_percent_of_their_mean_size": 48.5}, "r²SCAN against r²SCAN+rVV10": {"on_each_member's_sign": {"agree": 3, "disagree": 0}, "on_each_pair's_order": {"agree": 3, "disagree": 0}, "mean_difference": 0.867, "mean_absolute_difference_as_percent_of_the_mean_size": 3.6, "mean_absolute_difference_in_changes_between_members_as_percent_of_their_mean_size": 15.8}, "HSE06 against r²SCAN+rVV10": {"on_each_member's_sign": {"agree": 3, "disagree": 0}, "on_each_pair's_order": {"agree": 3, "disagree": 0}, "mean_difference": -0.1, "mean_absolute_difference_as_percent_of_the_mean_size": 0.4, "mean_absolute_difference_in_changes_between_members_as_percent_of_their_mean_size": 10.5}}}, {"quantity": "the polar phase's e33, in C/m²", "methods_and_checks": ["DFT, for one domain at 0 K, from structures that the learned potential PET-MAD proposed. Each functional has its own relaxations. Signs are for an axis along the polarisation, as counted from the fluorite structure. This quantity wasn't checked against measurements in HfO2 or ZrO2."], "members": [{"member": "n = 0 (Hf16Zr16O64)", "r²SCAN+rVV10": -1.52, "r²SCAN": -1.37, "PBEsol": -1.44, "LDA": -1.61, "HSE06": -1.35}, {"member": "n = 1 (Hf15Zr15LaTaO64)", "r²SCAN+rVV10": -1.66, "r²SCAN": -1.51, "PBEsol": -1.55, "LDA": -1.74, "HSE06": -1.47}, {"member": "n = 2 (Hf14Zr14La2Ta2O64)", "r²SCAN+rVV10": -1.72, "r²SCAN": -1.57, "PBEsol": -1.59, "LDA": -1.78, "HSE06": -1.5}, {"member": "n = 4 (Hf12Zr12La4Ta4O64)", "note": "In r²SCAN+rVV10 and PBEsol the polar cell lies 36 to 37% of the way from the pure phase to the tetragonal phase, so its piezoelectric constants can be far from an undistorted one's.", "r²SCAN+rVV10": -2.81, "PBEsol": -3.13, "LDA": -2.12}], "agreement": {"margin": 0.015, "all methods": {"on_each_member's_sign": {"agree": 4, "disagree": 0}, "on_each_pair's_order": {"agree": 6, "disagree": 0}}, "PBEsol against r²SCAN+rVV10": {"on_each_member's_sign": {"agree": 4, "disagree": 0}, "on_each_pair's_order": {"agree": 6, "disagree": 0}, "mean_difference": 0.0, "mean_absolute_difference_as_percent_of_the_mean_size": 8.3, "mean_absolute_difference_in_changes_between_members_as_percent_of_their_mean_size": 35.1}, "LDA against r²SCAN+rVV10": {"on_each_member's_sign": {"agree": 4, "disagree": 0}, "on_each_pair's_order": {"agree": 6, "disagree": 0}, "mean_difference": 0.115, "mean_absolute_difference_as_percent_of_the_mean_size": 11.9, "mean_absolute_difference_in_changes_between_members_as_percent_of_their_mean_size": 60.1}, "r²SCAN against r²SCAN+rVV10": {"on_each_member's_sign": {"agree": 3, "disagree": 0}, "on_each_pair's_order": {"agree": 3, "disagree": 0}, "mean_difference": 0.15, "mean_absolute_difference_as_percent_of_the_mean_size": 9.2, "mean_absolute_difference_in_changes_between_members_as_percent_of_their_mean_size": 0.0}, "HSE06 against r²SCAN+rVV10": {"on_each_member's_sign": {"agree": 3, "disagree": 0}, "on_each_pair's_order": {"agree": 3, "disagree": 0}, "mean_difference": 0.193, "mean_absolute_difference_as_percent_of_the_mean_size": 11.8, "mean_absolute_difference_in_changes_between_members_as_percent_of_their_mean_size": 25.0}}}, {"quantity": "the polar phase's d33 with its plane clamped, in pm/V", "methods_and_checks": ["DFT, for one domain at 0 K, from structures that the learned potential PET-MAD proposed. Each functional has its own relaxations. Signs are for an axis along the polarisation, as counted from the fluorite structure. This quantity wasn't checked against measurements in HfO2 or ZrO2."], "members": [{"member": "n = 0 (Hf16Zr16O64)", "r²SCAN+rVV10": -3.88, "r²SCAN": -3.48, "PBEsol": -3.82, "LDA": -4.16, "HSE06": -3.32}, {"member": "n = 1 (Hf15Zr15LaTaO64)", "r²SCAN+rVV10": -4.46, "r²SCAN": -4.01, "PBEsol": -4.31, "LDA": -4.71, "HSE06": -3.77}, {"member": "n = 2 (Hf14Zr14La2Ta2O64)", "r²SCAN+rVV10": -4.83, "r²SCAN": -4.34, "PBEsol": -4.59, "LDA": -5.01, "HSE06": -3.99}, {"member": "n = 4 (Hf12Zr12La4Ta4O64)", "note": "In r²SCAN+rVV10 and PBEsol the polar cell lies 36 to 37% of the way from the pure phase to the tetragonal phase, so its piezoelectric constants can be far from an undistorted one's. The polar phase's softest strain has a modulus of 24 GPa in r²SCAN+rVV10, 25 GPa in PBEsol and 46 GPa in LDA, so the constants d that involve it are uncertain.", "r²SCAN+rVV10": -11.05, "PBEsol": -11.63, "LDA": -6.48}], "agreement": {"margin": 0.05, "all methods": {"on_each_member's_sign": {"agree": 4, "disagree": 0}, "on_each_pair's_order": {"agree": 6, "disagree": 0}}, "PBEsol against r²SCAN+rVV10": {"on_each_member's_sign": {"agree": 4, "disagree": 0}, "on_each_pair's_order": {"agree": 6, "disagree": 0}, "mean_difference": -0.0325, "mean_absolute_difference_as_percent_of_the_mean_size": 4.3, "mean_absolute_difference_in_changes_between_members_as_percent_of_their_mean_size": 11.7}, "LDA against r²SCAN+rVV10": {"on_each_member's_sign": {"agree": 4, "disagree": 0}, "on_each_pair's_order": {"agree": 6, "disagree": 0}, "mean_difference": 0.965, "mean_absolute_difference_as_percent_of_the_mean_size": 21.8, "mean_absolute_difference_in_changes_between_members_as_percent_of_their_mean_size": 66.8}, "r²SCAN against r²SCAN+rVV10": {"on_each_member's_sign": {"agree": 3, "disagree": 0}, "on_each_pair's_order": {"agree": 3, "disagree": 0}, "mean_difference": 0.447, "mean_absolute_difference_as_percent_of_the_mean_size": 10.2, "mean_absolute_difference_in_changes_between_members_as_percent_of_their_mean_size": 9.5}, "HSE06 against r²SCAN+rVV10": {"on_each_member's_sign": {"agree": 3, "disagree": 0}, "on_each_pair's_order": {"agree": 3, "disagree": 0}, "mean_difference": 0.697, "mean_absolute_difference_as_percent_of_the_mean_size": 15.9, "mean_absolute_difference_in_changes_between_members_as_percent_of_their_mean_size": 29.5}}}, {"quantity": "the tetragonal phase's mean static permittivity", "methods_and_checks": ["DFT, for one domain at 0 K, from structures that the learned potential PET-MAD proposed. Each functional has its own relaxations. Against measurements, the static permittivity of stress-free cells in r²SCAN+rVV10 had errors of −31 to +145% (8 values) in HfO2 and its alloys and −11 to +27% (6 values) in ZrO2 and its alloys."], "members": [{"member": "n = 0 (Hf16Zr16O64)", "r²SCAN+rVV10": 60.2, "r²SCAN": 77.3, "PBEsol": 63.4, "LDA": 46.2, "HSE06": 62.9}, {"member": "n = 1 (Hf15Zr15LaTaO64)", "note": "In r²SCAN the tetragonal cell has distorted with the cell's own period, and only 40% of the Hf and Zr that could have eight bonds keep them. That can halve its permittivity. The other methods are in a less distorted form.", "r²SCAN+rVV10": 65.8, "r²SCAN": 35.7, "PBEsol": 70.3, "LDA": 56.1, "HSE06": 62.9}, {"member": "n = 2 (Hf14Zr14La2Ta2O64)", "r²SCAN+rVV10": 53.3, "r²SCAN": 56.1, "PBEsol": 60.3, "LDA": 51.9, "HSE06": 51.9}, {"member": "n = 4 (Hf12Zr12La4Ta4O64)", "note": "In every method the tetragonal cell has distorted with the cell's own period, and only 33 to 58% of the Hf and Zr that could have eight bonds keep them. That can halve its permittivity. The tetragonal phase's atoms moved further after its cell was relaxed, which leaves a stress of 0.7 GPa in r²SCAN+rVV10 and 0.7 GPa in LDA.", "r²SCAN+rVV10": 32.7, "r²SCAN": 30.1, "PBEsol": 34.6, "LDA": 37.0, "HSE06": 28.6}], "agreement": {"margin": 0.5, "all methods": {"on_each_member's_sign": {"agree": 4, "disagree": 0}, "on_each_pair's_order": {"agree": 3, "disagree": 3}}, "r²SCAN against r²SCAN+rVV10": {"on_each_member's_sign": {"agree": 4, "disagree": 0}, "on_each_pair's_order": {"agree": 4, "disagree": 2}, "mean_difference": -3.2, "mean_absolute_difference_as_percent_of_the_mean_size": 24.8, "mean_absolute_difference_in_changes_between_members_as_percent_of_their_mean_size": 138.4}, "PBEsol against r²SCAN+rVV10": {"on_each_member's_sign": {"agree": 4, "disagree": 0}, "on_each_pair's_order": {"agree": 6, "disagree": 0}, "mean_difference": 4.15, "mean_absolute_difference_as_percent_of_the_mean_size": 7.8, "mean_absolute_difference_in_changes_between_members_as_percent_of_their_mean_size": 15.6}, "LDA against r²SCAN+rVV10": {"on_each_member's_sign": {"agree": 4, "disagree": 0}, "on_each_pair's_order": {"agree": 5, "disagree": 1}, "mean_difference": -5.2, "mean_absolute_difference_as_percent_of_the_mean_size": 13.9, "mean_absolute_difference_in_changes_between_members_as_percent_of_their_mean_size": 59.5}, "HSE06 against r²SCAN+rVV10": {"on_each_member's_sign": {"agree": 4, "disagree": 0}, "on_each_pair's_order": {"agree": 5, "disagree": 0, "too_close_to_tell": 1}, "mean_difference": -1.43, "mean_absolute_difference_as_percent_of_the_mean_size": 5.2, "mean_absolute_difference_in_changes_between_members_as_percent_of_their_mean_size": 20.6}}}, {"quantity": "the monoclinic phase's mean static permittivity", "methods_and_checks": ["DFT, for one domain at 0 K, from structures that the learned potential PET-MAD proposed. Each functional has its own relaxations. Against measurements, the static permittivity of stress-free cells in r²SCAN+rVV10 had errors of −31 to +145% (8 values) in HfO2 and its alloys and −11 to +27% (6 values) in ZrO2 and its alloys."], "members": [{"member": "n = 0 (Hf16Zr16O64)", "r²SCAN+rVV10": 18.5, "r²SCAN": 18.8, "PBEsol": 19.4, "LDA": 18.5, "HSE06": 18.1}, {"member": "n = 1 (Hf15Zr15LaTaO64)", "r²SCAN+rVV10": 19.2, "r²SCAN": 19.6, "PBEsol": 20.1, "LDA": 19.1, "HSE06": 18.9}, {"member": "n = 2 (Hf14Zr14La2Ta2O64)", "r²SCAN+rVV10": 20.1, "r²SCAN": 20.8, "PBEsol": 21.0, "LDA": 19.8, "HSE06": 20.0}, {"member": "n = 4 (Hf12Zr12La4Ta4O64)", "r²SCAN+rVV10": 21.4, "r²SCAN": 22.1, "PBEsol": 22.2, "LDA": 20.9, "HSE06": 23.2}], "agreement": {"margin": 0.2, "all methods": {"on_each_member's_sign": {"agree": 4, "disagree": 0}, "on_each_pair's_order": {"agree": 6, "disagree": 0}}, "r²SCAN against r²SCAN+rVV10": {"on_each_member's_sign": {"agree": 4, "disagree": 0}, "on_each_pair's_order": {"agree": 6, "disagree": 0}, "mean_difference": 0.525, "mean_absolute_difference_as_percent_of_the_mean_size": 2.7, "mean_absolute_difference_in_changes_between_members_as_percent_of_their_mean_size": 15.6}, "PBEsol against r²SCAN+rVV10": {"on_each_member's_sign": {"agree": 4, "disagree": 0}, "on_each_pair's_order": {"agree": 6, "disagree": 0}, "mean_difference": 0.875, "mean_absolute_difference_as_percent_of_the_mean_size": 4.4, "mean_absolute_difference_in_changes_between_members_as_percent_of_their_mean_size": 3.1}, "LDA against r²SCAN+rVV10": {"on_each_member's_sign": {"agree": 4, "disagree": 0}, "on_each_pair's_order": {"agree": 6, "disagree": 0}, "mean_difference": -0.225, "mean_absolute_difference_as_percent_of_the_mean_size": 1.1, "mean_absolute_difference_in_changes_between_members_as_percent_of_their_mean_size": 17.7}, "HSE06 against r²SCAN+rVV10": {"on_each_member's_sign": {"agree": 4, "disagree": 0}, "on_each_pair's_order": {"agree": 6, "disagree": 0}, "mean_difference": 0.25, "mean_absolute_difference_as_percent_of_the_mean_size": 3.3, "mean_absolute_difference_in_changes_between_members_as_percent_of_their_mean_size": 70.8}}}]}